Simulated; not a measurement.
{"material": "bilayer Nb₃GeTe₆", "family": "van der Waals bilayers", "design": {"layer": "Nb3GeTe6"}, "joint": "bilayer Nb₃GeTe₆", "method": "Two layers in vacuum, at 0 K, with their atoms and lattice relaxed in r²SCAN+rVV10 (PAW, 500 eV, and 700 eV for the lattice). They are also pressed up to 1.2 Å closer and relaxed again, and the lower minimum is kept. Stiffnesses are those between the layers' centres of mass, with each plane of atoms free to move as a whole, and that for shear is the mean of two directions. The parted layers keep the joint's lattice. Where a crystal has two unlike gaps that alternate, only one is calculated. Band gaps are found on a k-mesh, where any spin–orbit shift is r²SCAN's, and any shift to HSE06 is interpolated from a mesh that may be coarser. Energies and forces have no spin–orbit coupling or dipole correction. No other stacking, magnetic order or charge-density wave is sought.", "check_against_measurements": {"summary": "Against the shear modes of few-layer graphene, hBN and 18 stacks of chalcogenides, measured by Raman scattering or pump and probe, the mean shear stiffness was 38% off in a change between two of them, and it met the check's bar only without Bi₂Te₃ (Zhao et al., 2014), which had been set aside beforehand. It was too low in every case, and by 26 to 62% in the tellurides, among them MnBi₂Te₄ (Bartram et al., 2022), the only magnet or ternary, and one crystal's softer direction was threefold off (Froehlicher et al., 2017). Against breathing modes the normal stiffness was too low in 17 of 20 crystals, and most of its error is from Bi₂Te₃ and MnBi₂Te₄, whose measurements others contradict. The gap was 0.15 Å wider on average than 26 bulk crystals' (Crystallography Open Database), or 0.08 Å without the four whose outermost atoms are pnictogens. The work of separation missed its bar, and at 0.19 J/m² off in a change did no better than predicting none.", "properties": {"shear stiffness": {"bar": "met", "least_change_taken_as_resolved": "40%"}, "normal stiffness": {"bar": "missed, with an error in a change of 76% on all 20 crystals, against a bar of 28%, and 104% for predicting no change", "least_change_taken_as_resolved": "80%"}, "gap between the layers": {"bar": "missed, with an error in a change of 0.33 Å, against a bar of 0.15, and 0.64 for predicting no change", "least_change_taken_as_resolved": "0.35 Å"}}, "failed": {"work of separation": "an error in a change of 0.19 J/m², against a bar of 0.10 and 0.19 for predicting no change"}}, "start": "The layers began as they lie in a library's structure of the crystal, in space group 62, which a learned potential had relaxed. Their gap began at 3.67 Å. Once relaxed, they were pressed 1.2 Å closer and relaxed again, which led to the same energy, within 0.002 J/m².", "spins": "The calculation has no spin polarisation.", "k_mesh": [9, 5], "values": {"normal_stiffness_GPa_per_nm": 61.7, "breathing_mode_per_cm": 26.5, "breathing_mode_share_of_rigid_motion": 1.0, "shear_stiffness_GPa_per_nm": 16.9, "shear_modes_per_cm": [13.8, 14.0], "gap_between_outermost_nuclei_angstrom": 3.307, "nearest_atoms": "Te–Te", "nearest_distance_angstrom": 3.86, "work_of_separation_J_per_m2": 0.36, "rigid_pull_angstrom_and_J_per_m2": [[-0.36, 0.0586], [-0.18, 0.0123], [0.0, 0.0], [0.18, 0.0088], [0.36, 0.0298], [0.54, 0.057], [0.72, 0.0865], [0.9, 0.1159], [1.08, 0.1436]], "one_layer_as_it_lies_in_the_joint": {"method": "HSE06 plus r²SCAN's spin–orbit shift", "band_gap_eV": 0}, "bilayer": {"method": "HSE06 plus r²SCAN's spin–orbit shift", "band_gap_eV": 0}}, "structure_before_relaxing": {"lattice_angstrom": [[6.5315, 0.0, 0.0], [0.0, 11.7052, 0.0], [0.0, 0.0, 25.92]], "symbols": ["Ge", "Nb", "Te", "Te", "Nb", "Nb", "Nb", "Te", "Te", "Te", "Te", "Te", "Nb", "Te", "Nb", "Te", "Te", "Te", "Ge", "Te", "Ge", "Nb", "Te", "Te", "Nb", "Te", "Te", "Nb", "Nb", "Te", "Te", "Te", "Nb", "Te", "Ge", "Te", "Te", "Te", "Nb", "Te"], "positions_angstrom": [[3.752, 10.827, 9.232], [4.401, 1.948, 9.232], [1.85, 9.837, 7.35], [5.654, 0.082, 11.065], [1.293, 0.378, 9.232], [3.022, 8.025, 9.232], [6.288, 9.533, 9.232], [1.85, 9.837, 11.113], [5.654, 0.082, 7.398], [2.319, 2.133, 11.123], [2.319, 2.133, 7.34], [5.585, 3.719, 7.34], [1.135, 3.905, 9.232], [5.585, 3.719, 11.123], [4.559, 5.474, 9.232], [2.388, 5.771, 7.398], [5.115, 7.721, 11.113], [2.388, 5.771, 11.065], [0.486, 6.731, 9.232], [5.115, 7.721, 7.35], [6.046, 4.974, 16.688], [0.244, 2.172, 16.688], [4.143, 5.934, 18.522], [1.416, 3.985, 18.57], [3.509, 3.68, 16.688], [1.416, 3.985, 14.807], [4.143, 5.934, 14.855], [5.396, 7.8, 16.688], [1.973, 6.231, 16.688], [0.877, 11.624, 18.522], [4.682, 1.868, 14.807], [4.682, 1.868, 18.57], [5.239, 11.327, 16.688], [0.877, 11.624, 14.855], [2.78, 0.878, 16.688], [4.213, 9.572, 18.58], [0.947, 7.986, 18.58], [0.947, 7.986, 14.797], [2.131, 9.758, 16.688], [4.213, 9.572, 14.797]], "layer": [0, 0, 0, 0, 0, 0, 0, 0, 0, 0, 0, 0, 0, 0, 0, 0, 0, 0, 0, 0, 1, 1, 1, 1, 1, 1, 1, 1, 1, 1, 1, 1, 1, 1, 1, 1, 1, 1, 1, 1]}, "structure": {"lattice_angstrom": [[6.4762, 0.0, 0.0], [0.0, 11.6162, 0.0], [0.0, 0.0, 25.92]], "symbols": ["Ge", "Nb", "Te", "Te", "Nb", "Nb", "Nb", "Te", "Te", "Te", "Te", "Te", "Nb", "Te", "Nb", "Te", "Te", "Te", "Ge", "Te", "Ge", "Nb", "Te", "Te", "Nb", "Te", "Te", "Nb", "Nb", "Te", "Te", "Te", "Nb", "Te", "Ge", "Te", "Te", "Te", "Nb", "Te"], "positions_angstrom": [[3.723, 10.741, 9.404], [4.348, 1.921, 9.436], [1.857, 9.762, 7.544], [5.58, 0.058, 11.249], [1.269, 0.359, 9.435], [3.014, 7.967, 9.429], [6.253, 9.458, 9.429], [1.866, 9.766, 11.295], [5.59, 0.073, 7.594], [2.281, 2.105, 11.306], [2.28, 2.112, 7.56], [5.518, 3.696, 7.56], [1.11, 3.887, 9.436], [5.519, 3.703, 11.306], [4.507, 5.449, 9.435], [2.352, 5.735, 7.594], [5.104, 7.658, 11.295], [2.342, 5.75, 11.249], [0.485, 6.683, 9.404], [5.095, 7.663, 7.544], [5.991, 4.933, 16.516], [0.224, 2.159, 16.491], [4.124, 5.881, 18.326], [1.382, 3.953, 18.376], [3.462, 3.65, 16.491], [1.373, 3.958, 14.625], [4.134, 5.866, 14.671], [5.366, 7.729, 16.484], [1.969, 6.167, 16.485], [0.886, 11.543, 18.326], [4.611, 1.85, 14.625], [4.62, 1.855, 18.376], [5.207, 11.257, 16.485], [0.896, 11.558, 14.671], [2.753, 0.875, 16.516], [4.196, 9.504, 18.36], [0.958, 7.92, 18.36], [0.958, 7.913, 14.614], [2.128, 9.696, 16.484], [4.196, 9.511, 14.614]], "layer": [0, 0, 0, 0, 0, 0, 0, 0, 0, 0, 0, 0, 0, 0, 0, 0, 0, 0, 0, 0, 1, 1, 1, 1, 1, 1, 1, 1, 1, 1, 1, 1, 1, 1, 1, 1, 1, 1, 1, 1]}, "run_times": ["r²SCAN+rVV10 relaxation of the lattice in the DFT code, 2 runs (40 atoms): 423 to 847 s each on 16 vCPUs (AMD EPYC).", "r²SCAN+rVV10 relaxation, 3 runs (20 to 40 atoms): 44 to 318 s each on 16 vCPUs (AMD EPYC).", "r²SCAN+rVV10 single points, 15 runs (40 atoms): 110 to 996 s each on 16 vCPUs (AMD EPYC, Intel Xeon).", "r²SCAN+rVV10 band edges, 4 runs (20 to 40 atoms): 39 to 109 s each on 16 vCPUs (AMD EPYC, Intel Xeon).", "r²SCAN spin–orbit band edges, 2 runs (20 to 40 atoms): 210 to 546 s each on 60 vCPUs (AMD EPYC).", "HSE06 band edges, 2 runs (20 to 40 atoms): 316 to 6,183 s each on 16 vCPUs (AMD EPYC, Intel Xeon)."]}